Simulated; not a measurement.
{"material": "Ti(0001) on LaAlO₃(11−20) (rhombohedral perovskite structure)", "family": "metal films on ceramics with which they would react", "design": {"metal": "Ti(0001)", "substrate": "LaAlO3(11-20)"}, "interface": "Ti(0001) on LaAlO₃(11−20) (rhombohedral perovskite structure)", "metal_structure": "hcp", "model": "A clean film on a clean face, at 0 K. It is strained to a common cell with at least six of its atoms to a layer, and never to a smaller one or a multiple of that, even where the two lattices match, so it usually meets the face at many different sites. The work of adhesion is the work to part them, or twice the metal's surface energy if that is less. The contact angle follows from it by the Young–Dupré equation.", "method": "r²SCAN+rVV10 with PAW at 450 eV, in the DFT code. The learned potential PET-MAD searched for the face's reconstruction and the film's placing, and DFT relaxed the lowest that it found, with the ceramic's lower half held and the film's outer layers rigid. There is no dipole correction. Each material's crystal and surface energy, and an insulator's band edges, were calculated once beforehand, and aren't among this design's timed runs.", "check_against_measurements": {"summary": "This method failed its check. On 45 pairs that would react, changes in the work of adhesion were 1.3 J/m² from those of liquid drops, mostly read at second hand, where 0.45 was allowed and predicting none gives 0.94. Under half of the large changes had the right sign. The drops' works were divided by 0.78, for temperature. A real drop lies on the products of its reaction, while this film lies on the unreacted crystal. The angle was not scored, and the height and any barrier are unchecked.", "properties": {}}, "warnings": ["A barrier below about 1 eV may be no barrier at all, since r²SCAN's Fermi level stops near its own conduction edge, which lies up to 0.8 eV below HSE06's."], "caution": "Some of these results are doubtful; see the notes after them.", "work_of_adhesion_J_per_m2": 2.48, "work_to_part_J_per_m2": 2.48, "work_to_part_before_sides_relax_J_per_m2": 4.23, "work_to_part_by_PET_MAD_J_per_m2": 2.29, "given_back_as_sides_relax_J_per_m2": {"film": 0.23, "ceramic": 1.51}, "contact_angle_degrees": 88, "metal_surface_energy_J_per_m2": 2.4, "ceramic_surface_energy_mean_of_both_faces_J_per_m2": 1.86, "first_layer_above_highest_ceramic_atom_angstrom": 1.04, "first_layer_to_nearest_ceramic_atom": {"Ti–O": {"least_angstrom": 2.01, "mean_angstrom": 2.13, "film_atoms": 11, "film_atoms_near_the_least": 11, "near_means_within_angstrom": 0.35}, "Ti–La": {"least_angstrom": 3.1, "mean_angstrom": 3.38, "film_atoms": 11, "film_atoms_near_the_least": 8, "near_means_within_angstrom": 0.35}, "Ti–Al": {"least_angstrom": 2.83, "mean_angstrom": 3.25, "film_atoms": 11, "film_atoms_near_the_least": 5, "near_means_within_angstrom": 0.35}}, "in_the_top_angstrom_of_a_cell_of_the_bare_face": "3 O and 2 La", "area_angstrom2": 80.8, "film_principal_strains": [0.026, -0.0353], "angle_as_laid_between_film_shortest_in_plane_bond_and_face_shortest_repeat_degrees": 13.3, "k_mesh": [4, 3, 1], "electron_barrier_with_HSE06_edges_eV": 0.78, "ceramic_HSE06_gap_on_its_mesh_eV": 5.29, "barrier_range_over_the_middle_atoms_eV": 0.46, "barrier_definition": "The bulk's HSE06 conduction edge, lined up on the electrostatic potential at the slab's middle atoms, less the slab's r²SCAN+rVV10 Fermi level. The range is the span of those atoms' line-ups. That span is between single sites of a thin, relaxed slab, and isn't the mean's error. In 173 test designs the innermost atoms alone moved the mean by at most about 0.25 eV.", "bulk_HSE06_and_r2SCAN_edges_seconds_on_16_CPUs": 36, "crystals": ["LaAlO₃ is indexed in R-3c, with a = 5.353 Å, c = 13.077 Å, as DFT relaxed it. It started from the Crystallography Open Database's entry 1521190, which PET-MAD relaxed first."], "structure_relaxed_by_PET_MAD": {"cell_angstrom": [[-7.564, 0.0, 0.0], [0.027, -10.687, 0.0], [0.0, 0.0, 29.746]], "elements": ["O", "O", "O", "O", "O", "O", "La", "La", "La", "La", "Al", "Al", "Al", "Al", "O", "O", "O", "O", "O", "O", "O", "O", "O", "O", "O", "O", "La", "La", "La", "La", "Al", "Al", "Al", "Al", "O", "O", "O", "O", "O", "O", "O", "O", "O", "O", "O", "O", "La", "La", "La", "La", "Al", "Al", "Al", "Al", "O", "O", "O", "O", "O", "O", "O", "O", "O", "O", "O", "O", "La", "La", "La", "La", "Al", "Al", "Al", "Al", "O", "O", "O", "O", "O", "O", "Ti", "Ti", "Ti", "Ti", "Ti", "Ti", "Ti", "Ti", "Ti", "Ti", "Ti", "Ti", "Ti", "Ti", "Ti", "Ti", "Ti", "Ti", "Ti", "Ti", "Ti", "Ti", "Ti", "Ti", "Ti", "Ti", "Ti", "Ti", "Ti", "Ti", "Ti", "Ti", "Ti", "Ti", "Ti", "Ti", "Ti", "Ti", "Ti", "Ti", "Ti", "Ti", "Ti", "Ti"], "positions_angstrom": [[-3.793, -3.673, 5.5], [-3.779, -9.016, 5.5], [-7.539, -1.675, 5.5], [-7.526, -7.019, 5.5], [-1.891, -0.002, 6.412], [-1.878, -5.346, 6.412], [-1.884, -2.674, 6.418], [-1.871, -8.017, 6.418], [-5.666, -2.674, 6.457], [-5.652, -8.018, 6.457], [-0.005, -5.563, 6.594], [-0.018, -0.22, 6.594], [-3.751, -5.128, 6.594], [-3.737, -10.471, 6.594], [-5.66, -5.345, 6.539], [-5.673, -0.001, 6.539], [-3.727, -1.433, 7.615], [-3.713, -6.776, 7.615], [-0.043, -3.914, 7.616], [-0.029, -9.258, 7.616], [-0.064, -1.2, 8.091], [-0.05, -6.543, 8.091], [-3.705, -4.147, 8.091], [-3.692, -9.49, 8.091], [-5.666, -2.672, 9.063], [-5.653, -8.016, 9.063], [-5.66, -5.345, 9.209], [-5.673, -0.001, 9.209], [-1.877, -5.345, 9.22], [-1.891, -0.001, 9.22], [-3.788, -2.667, 9.187], [-3.774, -8.01, 9.187], [-7.544, -2.679, 9.187], [-7.531, -8.022, 9.187], [-1.884, -2.672, 9.292], [-1.871, -8.016, 9.292], [-7.448, -4.082, 10.464], [-7.434, -9.426, 10.464], [-3.884, -1.261, 10.464], [-3.871, -6.605, 10.464], [-7.454, -1.411, 10.614], [-7.441, -6.754, 10.614], [-3.878, -3.933, 10.614], [-3.864, -9.277, 10.614], [-1.885, -0.007, 11.805], [-1.89, -5.31, 11.825], [-1.856, -2.682, 11.849], [-1.883, -8.005, 11.843], [-5.668, -2.665, 11.818], [-5.654, -8.018, 11.822], [-7.539, -5.351, 11.875], [-7.536, -0.005, 11.838], [-3.788, -5.322, 11.884], [-3.779, -10.682, 11.841], [-5.654, -5.383, 11.972], [-5.673, -0.015, 11.924], [-3.74, -1.398, 13.105], [-3.703, -6.722, 13.278], [0.051, -3.938, 13.201], [0.001, -9.286, 13.098], [-3.781, -4.049, 13.367], [-3.764, -9.424, 13.321], [0.023, -1.293, 13.357], [-0.101, -6.614, 13.296], [-5.56, -2.633, 14.79], [-5.718, -7.984, 14.552], [-5.695, -5.395, 14.468], [-5.711, 0.064, 14.434], [-1.926, -5.325, 14.563], [-1.866, -0.003, 14.416], [-3.732, -2.56, 14.508], [-3.768, -8.091, 14.64], [0.048, -2.675, 14.671], [-0.028, -8.0, 14.496], [-1.884, -2.699, 14.568], [-1.864, -8.171, 14.58], [-7.434, -4.349, 15.904], [-7.527, -9.467, 15.812], [-3.809, -0.916, 15.768], [-4.039, -5.146, 16.224], [-11.238, -6.819, 17.316], [-10.677, -4.018, 17.572], [-10.051, -1.392, 17.301], [-9.152, -8.455, 16.738], [-8.108, -6.01, 17.268], [-7.947, -3.164, 17.448], [-7.322, -10.921, 17.268], [-6.212, -8.136, 16.849], [-5.771, -4.901, 17.476], [-12.827, -1.949, 16.96], [-11.595, -9.92, 17.246], [-10.893, -8.59, 19.56], [-10.195, -5.77, 19.546], [-9.501, -2.705, 19.709], [-8.973, -10.517, 19.407], [-8.127, -7.787, 19.382], [-7.513, -4.76, 19.659], [-6.82, -1.828, 19.558], [-6.031, -9.632, 19.39], [-13.056, -6.756, 19.433], [-12.342, -3.736, 19.622], [-11.649, -0.932, 19.478], [-11.246, -6.937, 21.933], [-10.566, -4.022, 21.933], [-9.886, -1.108, 21.933], [-9.178, -8.88, 21.933], [-8.498, -5.965, 21.933], [-7.818, -3.051, 21.933], [-7.111, -10.823, 21.933], [-6.43, -7.908, 21.933], [-5.75, -4.994, 21.933], [-12.634, -2.079, 21.933], [-11.926, -9.852, 21.933], [-10.784, -8.556, 24.246], [-10.104, -5.642, 24.246], [-9.423, -2.727, 24.246], [-8.716, -10.499, 24.246], [-8.036, -7.585, 24.246], [-7.356, -4.67, 24.246], [-6.675, -1.755, 24.246], [-5.968, -9.528, 24.246], [-12.852, -6.613, 24.246], [-12.171, -3.698, 24.246], [-11.491, -0.784, 24.246]]}, "structure_relaxed_by_DFT": {"cell_angstrom": [[-7.564, 0.0, 0.0], [0.027, -10.687, 0.0], [0.0, 0.0, 29.746]], "elements": ["O", "O", "O", "O", "O", "O", "La", "La", "La", "La", "Al", "Al", "Al", "Al", "O", "O", "O", "O", "O", "O", "O", "O", "O", "O", "O", "O", "La", "La", "La", "La", "Al", "Al", "Al", "Al", "O", "O", "O", "O", "O", "O", "O", "O", "O", "O", "O", "O", "La", "La", "La", "La", "Al", "Al", "Al", "Al", "O", "O", "O", "O", "O", "O", "O", "O", "O", "O", "O", "O", "La", "La", "La", "La", "Al", "Al", "Al", "Al", "O", "O", "O", "O", "O", "O", "Ti", "Ti", "Ti", "Ti", "Ti", "Ti", "Ti", "Ti", "Ti", "Ti", "Ti", "Ti", "Ti", "Ti", "Ti", "Ti", "Ti", "Ti", "Ti", "Ti", "Ti", "Ti", "Ti", "Ti", "Ti", "Ti", "Ti", "Ti", "Ti", "Ti", "Ti", "Ti", "Ti", "Ti", "Ti", "Ti", "Ti", "Ti", "Ti", "Ti", "Ti", "Ti", "Ti", "Ti"], "positions_angstrom": [[-3.793, -3.673, 5.5], [-3.779, -9.016, 5.5], [-7.539, -1.675, 5.5], [-7.526, -7.019, 5.5], [-1.891, -0.002, 6.412], [-1.878, -5.346, 6.412], [-1.884, -2.674, 6.418], [-1.871, -8.017, 6.418], [-5.666, -2.674, 6.457], [-5.652, -8.018, 6.457], [-0.005, -5.563, 6.594], [-0.018, -0.22, 6.594], [-3.751, -5.128, 6.594], [-3.737, -10.471, 6.594], [-5.66, -5.345, 6.539], [-5.673, -0.001, 6.539], [-3.727, -1.433, 7.615], [-3.713, -6.776, 7.615], [-0.043, -3.914, 7.616], [-0.029, -9.258, 7.616], [-0.064, -1.2, 8.091], [-0.05, -6.543, 8.091], [-3.705, -4.147, 8.091], [-3.692, -9.49, 8.091], [-5.666, -2.672, 9.063], [-5.653, -8.016, 9.063], [-5.66, -5.345, 9.209], [-5.673, -0.001, 9.209], [-1.877, -5.345, 9.22], [-1.891, -0.001, 9.22], [-3.788, -2.667, 9.187], [-3.774, -8.01, 9.187], [-7.544, -2.679, 9.187], [-7.531, -8.022, 9.187], [-1.884, -2.672, 9.292], [-1.871, -8.016, 9.292], [-7.448, -4.082, 10.464], [-7.434, -9.426, 10.464], [-3.884, -1.261, 10.464], [-3.871, -6.605, 10.464], [-7.454, -1.411, 10.614], [-7.441, -6.754, 10.614], [-3.878, -3.933, 10.614], [-3.864, -9.277, 10.614], [-1.887, -0.0, 11.771], [-1.889, -5.302, 11.774], [-1.872, -2.687, 11.89], [-1.878, -8.006, 11.879], [-5.654, -2.663, 11.88], [-5.649, -8.017, 11.843], [-7.546, -5.346, 11.872], [-7.539, -0.011, 11.847], [-3.786, -5.321, 11.896], [-3.774, -10.682, 11.858], [-5.658, -5.386, 11.953], [-5.67, -0.014, 11.918], [-3.735, -1.405, 13.11], [-3.677, -6.726, 13.232], [0.045, -3.918, 13.156], [-0.0, -9.275, 13.079], [-3.789, -4.063, 13.357], [-3.741, -9.433, 13.299], [0.009, -1.261, 13.324], [-0.117, -6.592, 13.288], [-5.608, -2.61, 14.663], [-5.692, -7.967, 14.417], [-5.729, -5.382, 14.475], [-5.714, 0.066, 14.472], [-1.954, -5.343, 14.608], [-1.868, -0.027, 14.461], [-3.748, -2.565, 14.556], [-3.762, -8.083, 14.591], [0.039, -2.687, 14.6], [0.0, -8.02, 14.465], [-1.883, -2.703, 14.489], [-1.851, -8.143, 14.53], [-7.411, -4.309, 15.88], [-7.544, -9.414, 15.8], [-3.823, -0.897, 15.766], [-4.111, -5.213, 16.213], [-11.328, -6.877, 17.321], [-10.633, -4.082, 17.528], [-10.098, -1.428, 17.336], [-9.237, -8.411, 16.709], [-8.154, -5.953, 17.319], [-7.928, -3.068, 17.374], [-7.346, -10.837, 17.306], [-6.42, -8.109, 17.08], [-5.755, -4.844, 17.536], [-12.81, -1.882, 17.063], [-11.608, -9.925, 17.25], [-10.938, -8.564, 19.551], [-10.324, -5.764, 19.539], [-9.532, -2.739, 19.688], [-9.019, -10.515, 19.455], [-8.202, -7.795, 19.383], [-7.57, -4.698, 19.634], [-6.871, -1.812, 19.52], [-6.07, -9.587, 19.42], [-13.129, -6.746, 19.466], [-12.329, -3.603, 19.553], [-11.698, -0.886, 19.49], [-11.252, -6.922, 21.916], [-10.572, -4.007, 21.916], [-9.892, -1.092, 21.916], [-9.185, -8.865, 21.916], [-8.504, -5.95, 21.916], [-7.824, -3.036, 21.916], [-7.117, -10.808, 21.916], [-6.437, -7.893, 21.916], [-5.756, -4.979, 21.916], [-12.64, -2.064, 21.916], [-11.933, -9.836, 21.916], [-10.79, -8.541, 24.23], [-10.11, -5.626, 24.23], [-9.43, -2.712, 24.23], [-8.722, -10.484, 24.23], [-8.042, -7.569, 24.23], [-7.362, -4.655, 24.23], [-6.682, -1.74, 24.23], [-5.974, -9.512, 24.23], [-12.858, -6.598, 24.23], [-12.178, -3.683, 24.23], [-11.497, -0.768, 24.23]]}, "notes_on_the_results": {"warnings": ["This interface has reacted: the film has pulled 1 O out of place, breaking each one's shortest bond to the ceramic. So these works are not those of an intact interface.", "The ceramic's top, from which the height is taken, is at its highest O, and 0.64 Å above the bare face's. Of the atoms in its outer 1 Å, 5 of 7 O have risen by 0.12 to 0.64 Å, 2 of 2 Al have risen by 0.11 to 0.12 Å, 2 of 7 O have sunk by 0.13 to 0.17 Å and 3 of 4 La have sunk by 0.15 to 0.20 Å. The rest have kept their heights within 0.1 Å.", "By PET-MAD's energies of known phases, these two would react, by 0.12 eV an atom. This is their contact before any new phase has grown."]}, "run_times": ["search of a film's placings with PET-MAD (124 atoms): 229 s on 16 vCPUs (AMD EPYC).", "r²SCAN+rVV10 relaxation of a slab, 5 runs (44 to 124 atoms): 60 to 1,403 s each on 16 vCPUs (AMD EPYC, Intel Xeon).", "r²SCAN+rVV10 levels of a slab (124 atoms): 205 s on 16 vCPUs (Intel Xeon)."]}